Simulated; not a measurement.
{"formula": "NiTeS", "space_group": "Pmn2_1", "property": "electric field gradients and quadrupole couplings", "method": {"name": "r²SCAN", "program": "our DFT code", "known_error": "In our tests on 74 crystals, none a known magnet or with a U, 83 quadrupole couplings lay typically 10% from the measured ones, but small ones can be far off, and in four salts with nearly degenerate d orbitals Fe's Mössbauer splittings were mostly 1.6 to 3 times too large."}, "notes": ["The gradients are for atoms at rest. Vzz is the tensor's principal value of largest size. A coupling is the size of eQVzz/h, for the isotope's tabulated quadrupole moment Q (Stone, IAEA, INDC(NDS)-0833, 2021).", "Spin–orbit coupling is left out, which can move the gradients at and beside Te. In our tests it moved some heavy elements' by next to nothing, and Bi's in Bi₂Se₃ by over half.", "The gradient at Ni is less sure than the known error says. In our repeats of gradients over 0.3 × 10²¹ V/m² that passed our other checks, our DFT code's and VASP's sizes differed by over a quarter at 17 of 48 sites of Ni and 12 of 44 of Ir, against 4% of all others.", "The gradients are those of the magnetic state, whose order, uneven filling of the orbitals or slight distortion can give a site a gradient or an asymmetry that the structure's symmetry forbids. Where it makes a site's atoms differ, the largest is given. An NQR line leaves out the hyperfine field of that order, which would split it.", "The remaining notes are on the crystal's structure and ground state.", "A non-collinear magnetic order, of which none was calculated, may be lower.", "r²SCAN's large moments can open a gap in a chalcogenide or pnictide of Fe, Co or Ni that is really a metal, as FeSe is, though a real gap may also be over twice as wide.", "r²SCAN can choose the wrong magnetic order, or give one to a crystal that really has none."], "caution": "The crystal's structure or ground state is in some doubt; see the notes after the results.", "structure": {"cell": {"a": 3.787, "b": 5.052, "c": 6.106}, "sites": [["Ni", "2a", 0, 0.2177, 0], ["Te", "2a", 0, 0.4459, 0.3837], ["S", "2a", 0, 0.0524, 0.6228]], "relaxed_in": "r²SCAN", "starting_structure": "a calculated one from the Alexandria database"}, "values": {"sites": {"Ni": {"Vzz_1e21_V_per_m2": 1.8, "asymmetry": 0.73, "isotope": "61Ni", "quadrupole_coupling_size_MHz": 7.06, "highest_NQR_line_MHz": 3.83}, "Te": {"Vzz_1e21_V_per_m2": 62.9, "asymmetry": 0.23}, "S": {"Vzz_1e21_V_per_m2": 14.3, "asymmetry": 0.13, "Vzz_axis": "towards a neighbouring Te", "isotope": "33S", "quadrupole_coupling_size_MHz": 24.1, "highest_NQR_line_MHz": 12.1}}}, "ground_state": {"method": "r²SCAN", "program": "our DFT code", "energy_above_hull_meV_per_atom": 112, "magnetic_order": "antiferromagnetic"}, "notes_on_the_results": {"notes": ["Among the atoms of S, Vzz lies along 2 different directions.", "By Löwdin's projections, S's p orbital along the axis of Vzz holds 1.27 electrons, and the two across it 1.69 each on average. These counts move charge from anions to cations, so they compare only between sites with like neighbours, and to about 0.03 electron. In our tests such counts followed large changes of a gradient, but not always those of about 10%.", "The remaining notes are on the crystal's structure and ground state.", "In its magnetic order, a distortion strains the crystal by up to 0.8% and shifts atoms by up to 0.06 Å, which is averaged out in the structure that is given."]}, "run_times": {"this_property": ["Our DFT code, r²SCAN single point with electric field gradients (12 atoms, 160 k-points, spin-polarised): 38 s on 16 vCPUs (Intel Xeon).", "Our DFT code, r²SCAN single point (12 atoms, 160 k-points, spin-polarised): 42 s on 16 vCPUs (Intel Xeon).", "Together these used 21 vCPU-minutes."]}}